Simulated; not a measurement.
{"formula": "Tl2NbOCl5", "space_group": "I4mm", "property": "Bader charges", "method": {"name": "r²SCAN+rVV10, with Bader's analysis of the density", "program": "our DFT code", "known_error": "In our tests on over 100 crystals, our DFT code's and VASP's mean charges of an element differed by 0.01 e in the median, and by about 0.3 e at most, in perchlorates, where our DFT code's match a calculation with all the electrons."}, "notes": ["Sites are numbered by element in the order of the structure's list, and are given only where an element's atoms differ by 0.05 e or more.", "A Bader charge is not an oxidation state: in a salt it's usually smaller, and in an alloy it also counts how the atoms share the space.", "Our own script averages the atoms' charges, and gives any maximum of the density on a bond between two like atoms of a non-metal or metalloid to those atoms.", "The values leave out spin–orbit coupling.", "The remaining notes are on the crystal's structure and ground state.", "The gap of a halide in r²SCAN+rVV10 is typically 25 to 35% too narrow, by our tests."], "structure": {"cell": {"a": 6.793, "c": 9.865}, "sites": [["Tl", "4b", 0, 0.5, 0], ["Nb", "2a", 0, 0, 0.2311], ["O", "2a", 0, 0, 0.0565], ["Cl", "2a", 0, 0, 0.498], ["Cl", "8c", 0.2494, 0.2494, 0.2578]], "relaxed_in": "r²SCAN+rVV10", "starting_structure": "a calculated one from the Alexandria database"}, "values": {"mean_charges_e": {"Tl": 0.81, "Nb": 2.52, "O": -0.93, "Cl": -0.64}, "charges_of_unlike_sites_e": {"Cl1": -0.72, "Cl2": -0.62}, "mean_basin_volumes_Å3": {"Tl": 30.1, "Nb": 10.6, "O": 18.8, "Cl": 27.6}}, "ground_state": {"method": "r²SCAN+rVV10", "program": "our DFT code", "energy_above_hull_meV_per_atom": 29, "magnetic_order": "none"}, "run_times": {"this_property": ["Our DFT code, r²SCAN+rVV10 single point with Bader charges (9 atoms, 200 k-points): 26 s on 4 vCPUs (Intel Xeon)."]}}